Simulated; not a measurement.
{"formula": "FeCuGe4", "space_group": "I4/mcm", "property": "altermagnetism and spin splitting", "method": {"name": "r²SCAN", "program": "dft", "known_error": "Its classing of a given order agreed with a second analysis for all 137 antiferromagnets in our tests, so it is as sure as the calculated order and structure."}, "notes": ["In the calculated order, spins are opposed in all of the Fe–Fe pairs at 4.19 Å and in none at 5.06 Å. The real crystal's pattern can be another.", "The remaining notes are on the crystal's structure and ground state.", "r²SCAN puts the magnetic metals Cr, Fe and Co too low in energy beside many of their compounds, so one that has been made can seem unstable, most of all where that element is among its competing phases.", "r²SCAN can give a metal moments that are too large, or that the real one lacks, and can choose the wrong order."], "values": {"is_altermagnet": false, "largest_spin_moment_within_a_sphere_μB": 1.32}, "structure": {"cell": {"a": 5.931, "c": 10.124}, "sites": [["Fe", "4a", 0, 0, 0.25], ["Cu", "4c", 0, 0, 0], ["Ge", "16l", 0.1543, 0.6543, 0.1385]], "relaxed_in": "r²SCAN", "starting_structure": "a calculated one from the Alexandria database"}, "ground_state": {"method": "r²SCAN", "program": "dft", "energy_above_hull_meV_per_atom": 195, "magnetic_order": "antiferromagnetic"}, "notes_on_the_results": {"notes": ["It isn't an altermagnet, since a translation takes one spin's atoms to the other's, which makes the two spins' bands the same at every k-point. None of the orders that were searched is one."]}}